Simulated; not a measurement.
{"material": "amorphous Hf₀.₆Ta₀.₄O₁.₃₄N₀.₅₇ on Si", "family": "amorphous insulators on silicon, germanium and other cubic channels", "design": {"channel": "Si", "host": "Hf", "guest": "Ta", "share": 0.4, "nitrogen": 0.3}, "what": "one periodic stack of amorphous Hf₀.₆Ta₀.₄O₁.₃₄N₀.₅₇ and Si(001), with two interfaces", "formula": "Hf24Ta16N28O62Si88", "method": "A stack is periodic, with two abrupt interfaces on Si(001), and has no native oxide, interlayer, hydrogen or fixed charge. The insulator has just enough extra anions to take the electrons of the faces' cut bonds. The insulator was melted and quenched between the faces by the learned potential PET-MAD, with every mass set to 25 u, under restraints that keep the channel whole, its back bonds free of anions, the anions apart and the film unpolarised. Then r²SCAN relaxed it for up to about eight steps at one k-point, with the channel's inner planes held, and lined up the two sides by the potentials at their atoms. The insulator's edges are medians over 6 cells of the glass alone, which PET-MAD quenched and r²SCAN relaxed. They are from PBE0 with 1/ε∞ of exact exchange, in one snapshot of PET-MAD's zero-point and 300 K vibrations. The channel's edges are HSE06's at r²SCAN's lattice, with the valence edge raised as spin–orbit coupling raises r²SCAN's. The code is our DFT code, but for the channel's lattice and spin–orbit shift and the glass's ε∞, which are VASP's.", "check_against_measurements": {"summary": "This method failed its check, against internal photoemission from one group on 12 channels and photoemission from seven groups on silicon. Between channels, a change in the insulator's conduction edge over the channel's valence edge was 0.68 eV off (root mean square), where 0.5 was allowed and predicting no change gives 0.70. A change of insulator was 0.69 eV off for electrons, against 0.64, and 0.87 for holes, against 0.92. Without silica, both were about twice as far off as predicting no change. Against internal photoemission, the conduction edges of insulators other than silica lay 0.5 eV too low on silicon, on average, and 0.5 eV too high on germanium. Barriers for holes were 0.7 eV too high on average, and Al₂O₃'s and HfO₂'s on silicon 0.9 to 2.3 eV too high. Nine of the alloy channels weren't compared, SiGe among them. The channel's gap, which the barrier for electrons subtracts, is unchecked, as are the density, the permittivity and the bonds.", "properties": {}}, "caveats": ["The potential feels no long-range field, and it sets where the ions near the interface end up, and so the interface's dipole. Melting eight pairs again in r²SCAN moved their mean barriers by up to 0.7 eV, and the standard errors leave that out.", "A stack has a gap if r²SCAN gives it over 0.3 eV at its one k-point. The others are averaged in, and the mean is unsound if they are the majority.", "By our own rule, a cell is partly crystallised if its cations' strongest Bragg peak is over half a perfect crystal's. Glassy ones have 0.15 to 0.4 of it, and some lie between.", "The hybrid's gaps of these glasses can miss those of real films by about 2 eV either way. Silica's is 9.9 eV against a measured 8.9 (Afanas'ev and Stesmans, 2000)."], "against_photoemission": "This very pair wasn't compared. In the check's HfO₂ on Si, the insulator's conduction edge over the channel's valence edge is 0.65 eV below the median of 3 series of measurements (whose values span 0.1 eV), and the barrier for holes is 1.12 eV above the median of 6 series of measurements (whose values span 0.6 eV). In the check's Hf₀.₇Si₀.₃O₂ on Si, the insulator's conduction edge over the channel's valence edge is 0.37 eV below the median of 2 series of measurements (whose values span 0.5 eV), and the barrier for holes is 1.20 eV above the median of 2 series of measurements (whose values span 0.6 eV). In the check's Hf₀.₉Si₀.₁O₂ on Si, the insulator's conduction edge over the channel's valence edge is 0.25 eV below one group's measured value, and the barrier for holes is 0.63 eV above one group's measured value. Nitrogen moves the valence edge, and this design may miss by another amount.", "this_stack": {"electron_barrier_ev": 0.626, "hole_barrier_ev": 2.365, "r2scan_gap_at_one_k_point_ev": 0.984}, "mean_of_all_stacks": {"electron_barrier_ev": 0.429, "hole_barrier_ev": 2.562, "percent_with_a_gap": 100.0}, "partly_crystallised": false, "strongest_bragg_peak_of_the_cations": 0.305, "mean_atom_of_the_channel_faces": {"bonds_to_insulator_anions": 2.0, "bonds_to_insulator_cations": 0.062, "bonds_along_the_face": 0.0, "share_with_under_four_bonds": 0.0}, "largest_force_left_ev_angstrom": 0.122, "quench_ps": 13.8, "structure_from_learned_potential": {"lattice_angstrom": [[10.88, 0.0, 0.0], [0.0, 10.88, 0.0], [0.0, 0.0, 30.146]], "sites_fractional": [["Si", 0.9612, 0.9867, 0.4568], ["Si", 0.2559, 0.264, 0.4552], ["Si", 0.0237, 0.5285, 0.4518], ["Si", 0.2489, 0.7273, 0.4529], ["Si", 0.5127, 0.0288, 0.4503], ["Si", 0.7131, 0.2423, 0.4549], ["Si", 0.4661, 0.4651, 0.4432], ["Si", 0.7555, 0.78, 0.4517], ["Si", 0.1223, 0.3778, 0.4076], ["Si", 0.3664, 0.1297, 0.4066], ["Si", 0.1251, 0.881, 0.414], ["Si", 0.3716, 0.6211, 0.4028], ["Si", 0.6178, 0.3681, 0.4022], ["Si", 0.8647, 0.132, 0.4102], ["Si", 0.6207, 0.8857, 0.405], ["Si", 0.8697, 0.6298, 0.4098], ["Si", 0.9967, 0.2502, 0.3633], ["Si", 0.2458, 0.9979, 0.3632], ["Si", 0.0017, 0.7531, 0.3643], ["Si", 0.2456, 0.4961, 0.3596], ["Si", 0.4937, 0.2444, 0.359], ["Si", 0.7508, 0.005, 0.3609], ["Si", 0.5006, 0.7514, 0.3613], ["Si", 0.7499, 0.5013, 0.3625], ["Si", 0.125, 0.125, 0.3158], ["Si", 0.375, 0.375, 0.3158], ["Si", 0.125, 0.625, 0.3158], ["Si", 0.375, 0.875, 0.3158], ["Si", 0.625, 0.125, 0.3158], ["Si", 0.875, 0.375, 0.3158], ["Si", 0.625, 0.625, 0.3158], ["Si", 0.875, 0.875, 0.3158], ["Si", 0.0, 0.0, 0.2707], ["Si", 0.25, 0.25, 0.2707], ["Si", 0.0, 0.5, 0.2707], ["Si", 0.25, 0.75, 0.2707], ["Si", 0.5, 0.0, 0.2707], ["Si", 0.75, 0.25, 0.2707], ["Si", 0.5, 0.5, 0.2707], ["Si", 0.75, 0.75, 0.2707], ["Si", 0.125, 0.375, 0.2256], ["Si", 0.375, 0.125, 0.2256], ["Si", 0.125, 0.875, 0.2256], ["Si", 0.375, 0.625, 0.2256], ["Si", 0.625, 0.375, 0.2256], ["Si", 0.875, 0.125, 0.2256], ["Si", 0.625, 0.875, 0.2256], ["Si", 0.875, 0.625, 0.2256], ["Si", 0.0, 0.25, 0.1804], ["Si", 0.25, 0.0, 0.1804], ["Si", 0.0, 0.75, 0.1804], ["Si", 0.25, 0.5, 0.1804], ["Si", 0.5, 0.25, 0.1804], ["Si", 0.75, 0.0, 0.1804], ["Si", 0.5, 0.75, 0.1804], ["Si", 0.75, 0.5, 0.1804], ["Si", 0.125, 0.125, 0.1353], ["Si", 0.375, 0.375, 0.1353], ["Si", 0.125, 0.625, 0.1353], ["Si", 0.375, 0.875, 0.1353], ["Si", 0.625, 0.125, 0.1353], ["Si", 0.875, 0.375, 0.1353], ["Si", 0.625, 0.625, 0.1353], ["Si", 0.875, 0.875, 0.1353], ["Si", 0.9936, 0.0066, 0.0885], ["Si", 0.2469, 0.2527, 0.0878], ["Si", 0.9967, 0.5022, 0.0905], ["Si", 0.2453, 0.7525, 0.0923], ["Si", 0.496, 0.0024, 0.0901], ["Si", 0.7464, 0.2552, 0.0898], ["Si", 0.4977, 0.5004, 0.0887], ["Si", 0.7454, 0.7548, 0.0889], ["Si", 0.116, 0.3789, 0.0431], ["Si", 0.372, 0.1244, 0.0429], ["Si", 0.1228, 0.8776, 0.0473], ["Si", 0.3641, 0.6264, 0.0472], ["Si", 0.623, 0.3769, 0.0421], ["Si", 0.8667, 0.1343, 0.0423], ["Si", 0.6132, 0.8752, 0.0434], ["Si", 0.8721, 0.628, 0.0454], ["Si", 0.9679, 0.2839, 0.9962], ["Si", 0.2594, 0.9787, 0.9999], ["Si", 0.0212, 0.7328, 0.0031], ["Si", 0.2241, 0.5237, 0.0001], ["Si", 0.518, 0.2283, 0.9976], ["Si", 0.7234, 0.0181, 0.0003], ["Si", 0.4602, 0.7675, 0.0005], ["Si", 0.7591, 0.4985, 0.9979], ["O", 0.1176, 0.1721, 0.6713], ["O", 0.4729, 0.027, 0.8883], ["N", 0.6053, 0.4159, 0.6972], ["O", 0.8188, 0.1736, 0.6324], ["O", 0.905, 0.7758, 0.7476], ["O", 0.8831, 0.5335, 0.5772], ["Hf", 0.7462, 0.8039, 0.7026], ["O", 0.5065, 0.8077, 0.5695], ["N", 0.3335, 0.3706, 0.6444], ["O", 0.4914, 0.6872, 0.9576], ["Hf", 0.7301, 0.3195, 0.6524], ["N", 0.2435, 0.1822, 0.5906], ["N", 0.1902, 0.9447, 0.5474], ["O", 0.5387, 0.5206, 0.4873], ["O", 0.8116, 0.9842, 0.704], ["O", 0.8689, 0.3945, 0.9802], ["N", 0.3381, 0.7315, 0.5064], ["O", 0.8923, 0.0602, 0.8006], ["O", 0.55, 0.2296, 0.6437], ["Hf", 0.4702, 0.0011, 0.7451], ["N", 0.0553, 0.7177, 0.5868], ["N", 0.7356, 0.561, 0.8547], ["O", 0.1985, 0.2013, 0.499], ["O", 0.1094, 0.3796, 0.6964], ["Ta", 0.5753, 0.9145, 0.8449], ["O", 0.4689, 0.5163, 0.8838], ["N", 0.733, 0.2841, 0.9026], ["Hf", 0.0689, 0.4478, 0.8341], ["O", 0.2482, 0.2232, 0.8948], ["Hf", 0.8328, 0.6846, 0.8083], ["O", 0.0227, 0.2847, 0.573], ["Hf", 0.1437, 0.3132, 0.6258], ["O", 0.5539, 0.4929, 0.7889], ["N", 0.1781, 0.0295, 0.9564], ["Ta", 0.0713, 0.8023, 0.7338], ["O", 0.0645, 0.1113, 0.7441], ["O", 0.688, 0.6999, 0.7553], ["N", 0.0155, 0.5189, 0.8999], ["O", 0.4765, 0.2554, 0.8601], ["O", 0.2317, 0.1768, 0.7948], ["Hf", 0.3813, 0.5011, 0.5964], ["O", 0.6284, 0.9837, 0.7846], ["O", 0.7939, 0.948, 0.9616], ["N", 0.0752, 0.9118, 0.6824], ["O", 0.279, 0.6771, 0.7972], ["O", 0.8621, 0.8757, 0.4693], ["Ta", 0.6021, 0.4123, 0.5395], ["N", 0.0155, 0.0395, 0.6019], ["Hf", 0.4045, 0.5706, 0.8226], ["Hf", 0.7464, 0.1163, 0.7567], ["Hf", 0.9413, 0.082, 0.6668], ["N", 0.5442, 0.568, 0.5686], ["O", 0.1321, 0.6497, 0.7138], ["Hf", 0.3794, 0.9336, 0.5525], ["O", 0.949, 0.035, 0.8929], ["N", 0.4072, 0.9612, 0.8104], ["Ta", 0.1877, 0.2434, 0.7337], ["N", 0.1153, 0.8913, 0.7881], ["Hf", 0.2549, 0.5239, 0.6909], ["O", 0.6222, 0.119, 0.9766], ["Hf", 0.4308, 0.7728, 0.6752], ["Hf", 0.8412, 0.1837, 0.8549], ["Ta", 0.5184, 0.6934, 0.524], ["Hf", 0.3579, 0.3762, 0.9063], ["Ta", 0.2457, 0.9914, 0.6824], ["O", 0.2763, 0.4626, 0.9551], ["N", 0.6993, 0.0475, 0.8732], ["Hf", 0.5955, 0.6455, 0.906], ["O", 0.9752, 0.7756, 0.9532], ["Ta", 0.107, 0.1041, 0.549], ["O", 0.3641, 0.3701, 0.4644], ["Hf", 0.1156, 0.8845, 0.6073], ["Ta", 0.4145, 0.2125, 0.5988], ["Ta", 0.9284, 0.3941, 0.7253], ["Ta", 0.0706, 0.0675, 0.8051], ["Hf", 0.8862, 0.376, 0.5434], ["O", 0.9894, 0.0615, 0.5024], ["N", 0.3256, 0.8791, 0.7202], ["O", 0.6151, 0.1303, 0.4673], ["N", 0.8184, 0.4911, 0.7633], ["O", 0.2421, 0.5047, 0.5566], ["N", 0.7352, 0.3281, 0.5025], ["O", 0.0377, 0.204, 0.8483], ["N", 0.3324, 0.1355, 0.712], ["N", 0.1258, 0.637, 0.4727], ["O", 0.2612, 0.4544, 0.8456], ["O", 0.1985, 0.7466, 0.8825], ["Hf", 0.3486, 0.1174, 0.8481], ["O", 0.3635, 0.876, 0.9863], ["O", 0.8663, 0.7197, 0.6592], ["O", 0.667, 0.7364, 0.4939], ["N", 0.8493, 0.2448, 0.7147], ["O", 0.8762, 0.454, 0.6663], ["O", 0.3331, 0.636, 0.639], ["O", 0.1876, 0.0126, 0.8584], ["O", 0.6365, 0.8261, 0.9033], ["O", 0.1074, 0.5088, 0.6338], ["O", 0.9273, 0.7673, 0.8684], ["O", 0.7373, 0.8305, 0.8316], ["Ta", 0.7204, 0.423, 0.8088], ["O", 0.0079, 0.6029, 0.812], ["Hf", 0.8111, 0.9053, 0.8978], ["O", 0.4472, 0.9657, 0.4926], ["Ta", 0.0475, 0.6888, 0.9033], ["N", 0.4773, 0.2773, 0.9468], ["O", 0.565, 0.8952, 0.7006], ["O", 0.3174, 0.3784, 0.7356], ["O", 0.974, 0.4565, 0.4957], ["N", 0.4575, 0.335, 0.5568], ["Hf", 0.8302, 0.4539, 0.9058], ["Hf", 0.2629, 0.8336, 0.827], ["Hf", 0.4637, 0.2897, 0.6998], ["O", 0.6109, 0.6847, 0.6744], ["O", 0.0584, 0.3566, 0.7723], ["O", 0.4796, 0.069, 0.5765], ["N", 0.7196, 0.2461, 0.8042], ["O", 0.7159, 0.3776, 0.5879], ["N", 0.7199, 0.5583, 0.9481], ["N", 0.4125, 0.6151, 0.7195], ["Hf", 0.1761, 0.6597, 0.5365], ["O", 0.4818, 0.7383, 0.8461], ["N", 0.3087, 0.9105, 0.6309], ["Ta", 0.9615, 0.6061, 0.6243], ["O", 0.1267, 0.6334, 0.9831], ["Ta", 0.1043, 0.1166, 0.9126], ["Ta", 0.5802, 0.5715, 0.7248], ["Ta", 0.5901, 0.1831, 0.9042], ["O", 0.5716, 0.1609, 0.7315], ["O", 0.0169, 0.2382, 0.9478], ["O", 0.8872, 0.3759, 0.8437]]}, "structure_after_r2scan": {"lattice_angstrom": [[10.88, 0.0, 0.0], [0.0, 10.88, 0.0], [0.0, 0.0, 30.146]], "sites_fractional": [["Si", 0.9709, 0.9799, 0.4552], ["Si", 0.2624, 0.2589, 0.4546], ["Si", 0.0333, 0.5281, 0.4523], ["Si", 0.2568, 0.7234, 0.4478], ["Si", 0.5185, 0.0301, 0.4521], ["Si", 0.7222, 0.2407, 0.4544], ["Si", 0.4714, 0.4597, 0.4431], ["Si", 0.7618, 0.779, 0.4497], ["Si", 0.1275, 0.3757, 0.4082], ["Si", 0.3722, 0.1265, 0.4069], ["Si", 0.1316, 0.8781, 0.4121], ["Si", 0.3785, 0.6137, 0.4004], ["Si", 0.6239, 0.3652, 0.4021], ["Si", 0.8721, 0.1291, 0.4106], ["Si", 0.623, 0.8857, 0.4057], ["Si", 0.8748, 0.6258, 0.4105], ["Si", 0.9991, 0.2507, 0.3632], ["Si", 0.2487, 0.9995, 0.3623], ["Si", 0.0027, 0.7517, 0.3638], ["Si", 0.246, 0.4937, 0.3587], ["Si", 0.4956, 0.2447, 0.359], ["Si", 0.7523, 0.0058, 0.361], ["Si", 0.5032, 0.7523, 0.3608], ["Si", 0.7517, 0.5017, 0.3622], ["Si", 0.125, 0.125, 0.3158], ["Si", 0.375, 0.375, 0.3158], ["Si", 0.125, 0.625, 0.3158], ["Si", 0.375, 0.875, 0.3158], ["Si", 0.625, 0.125, 0.3158], ["Si", 0.875, 0.375, 0.3158], ["Si", 0.625, 0.625, 0.3158], ["Si", 0.875, 0.875, 0.3158], ["Si", 0.0, 0.0, 0.2707], ["Si", 0.25, 0.25, 0.2707], ["Si", 0.0, 0.5, 0.2707], ["Si", 0.25, 0.75, 0.2707], ["Si", 0.5, 0.0, 0.2707], ["Si", 0.75, 0.25, 0.2707], ["Si", 0.5, 0.5, 0.2707], ["Si", 0.75, 0.75, 0.2707], ["Si", 0.125, 0.375, 0.2256], ["Si", 0.375, 0.125, 0.2256], ["Si", 0.125, 0.875, 0.2256], ["Si", 0.375, 0.625, 0.2256], ["Si", 0.625, 0.375, 0.2256], ["Si", 0.875, 0.125, 0.2256], ["Si", 0.625, 0.875, 0.2256], ["Si", 0.875, 0.625, 0.2256], ["Si", 0.0, 0.25, 0.1804], ["Si", 0.25, 0.0, 0.1804], ["Si", 0.0, 0.75, 0.1804], ["Si", 0.25, 0.5, 0.1804], ["Si", 0.5, 0.25, 0.1804], ["Si", 0.75, 0.0, 0.1804], ["Si", 0.5, 0.75, 0.1804], ["Si", 0.75, 0.5, 0.1804], ["Si", 0.125, 0.125, 0.1353], ["Si", 0.375, 0.375, 0.1353], ["Si", 0.125, 0.625, 0.1353], ["Si", 0.375, 0.875, 0.1353], ["Si", 0.625, 0.125, 0.1353], ["Si", 0.875, 0.375, 0.1353], ["Si", 0.625, 0.625, 0.1353], ["Si", 0.875, 0.875, 0.1353], ["Si", 0.998, 0.003, 0.089], ["Si", 0.2517, 0.2497, 0.0877], ["Si", 0.0009, 0.4988, 0.0904], ["Si", 0.2486, 0.7484, 0.0922], ["Si", 0.5002, 0.9991, 0.0903], ["Si", 0.7509, 0.2521, 0.09], ["Si", 0.5008, 0.4973, 0.0887], ["Si", 0.7491, 0.7516, 0.0893], ["Si", 0.1232, 0.3767, 0.0425], ["Si", 0.3795, 0.1219, 0.0427], ["Si", 0.128, 0.8749, 0.047], ["Si", 0.3692, 0.6237, 0.0466], ["Si", 0.6296, 0.3745, 0.0423], ["Si", 0.8737, 0.1304, 0.0427], ["Si", 0.6194, 0.8718, 0.0438], ["Si", 0.8769, 0.6251, 0.0454], ["Si", 0.9784, 0.2764, 0.9966], ["Si", 0.2723, 0.9712, 0.0014], ["Si", 0.0227, 0.7332, 0.0029], ["Si", 0.2306, 0.5221, 0.9989], ["Si", 0.5286, 0.2247, 0.9982], ["Si", 0.7322, 0.0131, 0.0015], ["Si", 0.4707, 0.762, 0.0008], ["Si", 0.7702, 0.491, 0.9982], ["O", 0.1498, 0.1518, 0.6715], ["O", 0.4946, 0.0211, 0.8906], ["N", 0.6347, 0.3973, 0.6997], ["O", 0.8453, 0.1611, 0.6337], ["O", 0.9339, 0.7645, 0.75], ["O", 0.9054, 0.5199, 0.5779], ["Hf", 0.7763, 0.7861, 0.7049], ["O", 0.5076, 0.7994, 0.5678], ["N", 0.3535, 0.3527, 0.6416], ["O", 0.5078, 0.6807, 0.9583], ["Hf", 0.7546, 0.3069, 0.6512], ["N", 0.2696, 0.1605, 0.5862], ["N", 0.2038, 0.9144, 0.5489], ["O", 0.5475, 0.5171, 0.4863], ["O", 0.8391, 0.9674, 0.7047], ["O", 0.8807, 0.3881, 0.9805], ["N", 0.3567, 0.7289, 0.4965], ["O", 0.9193, 0.0448, 0.8017], ["O", 0.5753, 0.2207, 0.6446], ["Hf", 0.499, 0.9839, 0.7472], ["N", 0.0782, 0.7031, 0.5898], ["N", 0.7591, 0.5488, 0.8549], ["O", 0.2078, 0.1888, 0.4977], ["O", 0.1344, 0.3589, 0.6964], ["Ta", 0.6051, 0.9113, 0.8476], ["O", 0.4858, 0.5075, 0.8829], ["N", 0.7538, 0.2742, 0.9026], ["Hf", 0.0897, 0.4361, 0.8339], ["O", 0.2665, 0.2165, 0.8963], ["Hf", 0.8586, 0.6734, 0.8117], ["O", 0.0438, 0.2678, 0.5723], ["Hf", 0.1664, 0.2922, 0.6254], ["O", 0.5782, 0.4766, 0.7906], ["N", 0.1923, 0.0233, 0.9578], ["Ta", 0.1019, 0.7806, 0.738], ["O", 0.0932, 0.0944, 0.7448], ["O", 0.7176, 0.6839, 0.7577], ["N", 0.0389, 0.5076, 0.8995], ["O", 0.4963, 0.2475, 0.8609], ["O", 0.2558, 0.1634, 0.796], ["Hf", 0.3963, 0.4963, 0.5941], ["O", 0.659, 0.9657, 0.7858], ["O", 0.803, 0.944, 0.9626], ["N", 0.1027, 0.8913, 0.6865], ["O", 0.2953, 0.6685, 0.7974], ["O", 0.8687, 0.8728, 0.4681], ["Ta", 0.6208, 0.4114, 0.5398], ["N", 0.0385, 0.0257, 0.604], ["Hf", 0.4232, 0.5587, 0.8208], ["Hf", 0.7749, 0.0998, 0.7587], ["Hf", 0.9648, 0.0696, 0.6698], ["N", 0.5569, 0.5644, 0.5669], ["O", 0.1575, 0.6275, 0.7143], ["Hf", 0.3979, 0.9411, 0.5579], ["O", 0.9696, 0.0206, 0.8944], ["N", 0.4365, 0.9562, 0.8125], ["Ta", 0.2161, 0.2261, 0.7344], ["N", 0.1485, 0.8788, 0.7902], ["Hf", 0.2817, 0.5052, 0.6921], ["O", 0.6325, 0.1154, 0.9775], ["Hf", 0.4608, 0.752, 0.6787], ["Hf", 0.8644, 0.1694, 0.8573], ["Ta", 0.5236, 0.6903, 0.5196], ["Hf", 0.3735, 0.3714, 0.9069], ["Ta", 0.2717, 0.972, 0.6863], ["O", 0.2877, 0.4624, 0.9542], ["N", 0.7212, 0.0364, 0.8753], ["Hf", 0.6098, 0.635, 0.907], ["O", 0.9754, 0.7737, 0.9526], ["Ta", 0.1247, 0.0827, 0.549], ["O", 0.3693, 0.366, 0.4648], ["Hf", 0.1335, 0.8686, 0.6119], ["Ta", 0.4364, 0.2094, 0.5991], ["Ta", 0.9537, 0.3757, 0.7263], ["Ta", 0.0971, 0.0503, 0.8063], ["Hf", 0.9072, 0.3649, 0.543], ["O", 0.0073, 0.0438, 0.5025], ["N", 0.3569, 0.8595, 0.7227], ["O", 0.6221, 0.1319, 0.4677], ["N", 0.8375, 0.4721, 0.7631], ["O", 0.2651, 0.5307, 0.554], ["N", 0.7523, 0.3266, 0.5016], ["O", 0.0604, 0.1882, 0.8491], ["N", 0.3605, 0.1191, 0.7137], ["N", 0.1329, 0.6405, 0.4719], ["O", 0.2823, 0.4425, 0.8438], ["O", 0.2225, 0.7316, 0.8851], ["Hf", 0.3697, 0.1091, 0.85], ["O", 0.3735, 0.8686, 0.9852], ["O", 0.8942, 0.699, 0.6618], ["O", 0.6732, 0.7368, 0.4922], ["N", 0.8816, 0.2235, 0.7156], ["O", 0.9024, 0.4341, 0.6668], ["O", 0.3595, 0.619, 0.6426], ["O", 0.2129, 0.001, 0.8609], ["O", 0.6572, 0.8136, 0.9032], ["O", 0.1339, 0.4855, 0.6321], ["O", 0.9573, 0.7491, 0.8706], ["O", 0.7677, 0.8214, 0.835], ["Ta", 0.7446, 0.4067, 0.81], ["O", 0.0314, 0.5874, 0.8091], ["Hf", 0.8397, 0.8854, 0.9015], ["O", 0.4542, 0.9763, 0.4965], ["Ta", 0.0755, 0.6741, 0.909], ["N", 0.4936, 0.2746, 0.9468], ["O", 0.5947, 0.8757, 0.703], ["O", 0.3453, 0.3606, 0.735], ["O", 0.9913, 0.4499, 0.4961], ["N", 0.4766, 0.331, 0.5563], ["Hf", 0.8507, 0.4436, 0.9064], ["Hf", 0.2977, 0.8197, 0.8315], ["Hf", 0.4949, 0.2698, 0.7016], ["O", 0.64, 0.6647, 0.677], ["O", 0.083, 0.3416, 0.7727], ["O", 0.5123, 0.0644, 0.5816], ["N", 0.7468, 0.2289, 0.8055], ["O", 0.7355, 0.3684, 0.5878], ["N", 0.736, 0.5489, 0.9474], ["N", 0.441, 0.5976, 0.7232], ["Hf", 0.1923, 0.6835, 0.5334], ["O", 0.4917, 0.7282, 0.8458], ["N", 0.3277, 0.9013, 0.6327], ["Ta", 0.9884, 0.5874, 0.625], ["O", 0.1305, 0.6335, 0.9797], ["Ta", 0.1224, 0.1098, 0.9136], ["Ta", 0.6113, 0.5526, 0.7276], ["Ta", 0.6082, 0.1758, 0.9059], ["O", 0.6001, 0.1431, 0.7329], ["O", 0.0282, 0.2309, 0.9476], ["O", 0.9102, 0.363, 0.8449]]}, "definitions": "The barrier for holes is the channel's valence edge less the insulator's, and that for electrons is the insulator's conduction edge less the channel's. By our own rule, the glass's valence edge passes over one filled level for every 20 anions, which in oxides usually puts it 0.2 to 0.7 eV under the highest, and with nitrogen can put it further. Its conduction edge passes over up to as many empty levels that are spread over fewer than ten atoms.", "run_times": ["r²SCAN and HSE06 on the channel's crystal in our DFT code (8 atoms): 26 s on 16 vCPUs (Intel Xeon).", "melt, quench and vibrations of the glass with PET-MAD, 6 runs (102 atoms): 3,361 to 5,894 s each on 4 vCPUs (AMD EPYC).", "r²SCAN relaxation of the glass in our DFT code, 6 runs (102 atoms): 476 to 1,378 s each on 16 vCPUs (Intel Xeon).", "levels of the glass in our DFT code, once with HSE06 and twice with dielectric-dependent PBE0, 6 runs (102 atoms): 443 to 1,097 s each on 16 vCPUs (AMD EPYC, Intel Xeon).", "melt and quench of the insulator on the channel with PET-MAD, 10 runs (218 atoms): 842 to 1,650 s each on 16 vCPUs (AMD EPYC, Intel Xeon).", "r²SCAN relaxation of the stack in our DFT code, 10 runs (218 atoms): 162 to 438 s each on 16 vCPUs (AMD EPYC, Intel Xeon)."]}